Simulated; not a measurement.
{"formula": "Sr3Al4", "space_group": "Immm", "property": "relaxed structure and formation energy", "method": {"name": "r²SCAN", "program": "dft", "known_error": "On alloys and other crystals with few anions or none in our tests, it missed measured formation enthalpies by 0.05 eV per atom and volumes by 1.5% on average. Its competing phases and elements may have used any of our builds. Put on one zero, their energies agreed within 0.13 meV per atom in nine of ten, but about one magnetic run in fifty ended in another state."}, "notes": ["A learned potential took the relaxation's first steps, and DFT finished it. No distortion of lower symmetry was looked for, except any that an order of spins or orbitals brings, so the crystal may be unstable against one.", "The hull is built from a list of measured and predicted phases of these elements, in the same method. Most of those were relaxed by a learned potential and then loosely by DFT, which in a few left the potential's cell as it was.", "The states at the Fermi level are averaged over about 0.1 eV.", "A label such as Sr1 counts that element's sites, in the structure's order.", "The formation energy is relative to fcc Sr (ferromagnetic in r²SCAN, unlike the real metal; the moments lower that metal by about 8 meV per Sr atom) and fcc Al.", "Our list of phases has no other structure of this formula, so none was compared."], "structure": {"cell": {"a": 4.531, "b": 4.856, "c": 19.995}, "sites": [["Sr", "2a", 0, 0, 0], ["Sr", "4j", 0.5, 0, 0.184], ["Al", "4i", 0, 0, 0.4345], ["Al", "4j", 0.5, 0, 0.3679]], "relaxed_in": "r²SCAN", "before_relaxation": {"source": "a calculated one from the Alexandria database", "space_group": "Immm", "cell": {"a": 4.531, "b": 4.8, "c": 20.1}, "sites": [["Sr", "2a", 0, 0, 0], ["Sr", "4j", 0.5, 0, 0.1848], ["Al", "4i", 0, 0, 0.4349], ["Al", "4j", 0.5, 0, 0.3673]]}}, "values": {"formation_energy_eV_per_atom": -0.238, "energy_above_hull_meV_per_atom": 48, "cohesive_energy_eV_per_atom": 3.06, "band_gap_eV": 0.0, "states_at_fermi_level_per_eV_per_atom": 0.56, "unenhanced_sommerfeld_coefficient_mJ_per_K2_per_mol_of_atoms": 1.33, "density_g_per_cm3": 2.8, "volume_Å3_per_atom": 31.42, "magnetic_order": "none", "dimensions_of_bonding": 3, "is_polar": false, "nearest_neighbours_Å": {"Al–Al": 2.62, "Sr–Al": 3.39}, "neighbours": {"Sr1": "12 Al (8 at 3.57 and 4 at 3.59 Å)", "Sr2": "7 Al (2 at 3.39, 4 at 3.48 and 1 at 3.68 Å) and 6 Sr (4 at 4.24 and 2 at 4.32 Å)", "Al1": "3 Al (1 at 2.62 and 2 at 2.63 Å) and 6 Sr (2 at 3.39 and 4 at 3.57 Å)", "Al2": "2 Al at 2.63 Å (119° apart) and 7 Sr (4 at 3.48, 2 at 3.59 and 1 at 3.68 Å)"}, "lowest_mixture_of_other_formulas": [{"formula": "Sr4Al5", "space_group": "P6_3/mmc", "share_of_atoms": 0.514, "formation_energy_eV_per_atom": -0.282, "structure_is_by_analogy": true}, {"formula": "Sr7Al10", "space_group": "R-3m", "share_of_atoms": 0.486, "formation_energy_eV_per_atom": -0.29, "structure_is_by_analogy": true}], "energy_above_that_mixture_meV_per_atom": 48}, "notes_on_the_results": {"notes": ["The relaxed crystal is itself among the listed phases, one from Alexandria.", "No moments survive from a start with parallel spins."]}, "run_times": {"relaxation_and_ground_state": ["The learned potential PET-MAD, first guess at the structure, which DFT may not use (7 atoms): 23 s on 4 vCPUs (Intel Xeon).", "r²SCAN single point, 4 runs (7 atoms): from 6 s (160 k-points, light settings) to 12 s (432 k-points) on 4 vCPUs (AMD EPYC), summing to 39 s.", "r²SCAN relaxation (7 atoms, 240 k-points, 6 steps): 8 s on 16 vCPUs (AMD EPYC).", "r²SCAN single point with band energies (7 atoms, 200 k-points, bands at 220 k-points): 8 s on 16 vCPUs (AMD EPYC).", "Together these used 8.4 vCPU-minutes."]}}